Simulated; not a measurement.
{"formula": "Ru2NbSi", "space_group": "P4/mmm", "property": "optical response and colour of a metal", "method": {"name": "r²SCAN", "program": "dft", "known_error": "In our tests on 21 metals, its reflectance near 633 nm missed the measured one by 4 percentage points in the median, but by 19 to 28 in copper, TiN and AuAl₂, and in an earlier test by 38 in VN."}, "notes": ["The spectrum is that of independent particles, without local fields or spin–orbit coupling. The free electrons' damping isn't calculated, but taken as 0.1 eV. The transitions between bands are smeared by 0.1 eV, and their lifetimes, which would smooth peaks and dips, are left out.", "A reflectance is a flat surface's at normal incidence, and the colour is that of its mirror reflection in daylight. They and ε are means over polarisations. The film is free-standing and has that mean ε, and the sunlight is AM1.5G. The sphere is far smaller than the wavelength, and a value for a range is a mean over photon energy. The dip is the lowest clear local minimum from 390 to 750 nm, and its place is only rough.", "The lowest plasmon is taken as the first energy at which ε₁ rises through zero with an ε₂ under 2, or under 5 if that zero is sharp."], "structure": {"cell": {"a": 2.953, "c": 6.413}, "sites": [["Ru", "2g", 0, 0, 0.2822], ["Nb", "1c", 0.5, 0.5, 0], ["Si", "1d", 0.5, 0.5, 0.5]], "relaxed_in": "r²SCAN", "starting_structure": "a calculated one from the Alexandria database"}, "values": {"unscreened_plasma_energy_of_free_electrons_eV": 5.9, "least_unscreened_plasma_energy_over_polarisations_eV": 3.11, "polarisation_of_plasmon_and_onset": "across c", "lowest_plasmon_eV": null, "interband_onset_eV": null, "reflectance_percent": {"450 nm": 50, "550 nm": 52, "633 nm": 52, "650 nm": 51}, "permittivity_at_633_nm": {"ε1": 11, "ε2": 24}, "dip_in_reflectance": {"wavelength_nm": 490, "reflectance_percent": 49}, "interband_ε2": {"0.5 eV": 26, "0.75 eV": 15, "1 eV": 9.6, "1.25 eV": 22, "1.5 eV": 19, "2 eV": 24, "3 eV": 22, "5 eV": 14}, "colour_CIELAB": {"L*": 77, "a*": 1, "b*": 2, "C*": 2}, "sunlight_absorbed_by_an_opaque_piece_percent": 43, "daylight_through_a_10_nm_film_percent": 19, "width_of_hyperbolic_range_eV": 0.3, "absorption_of_a_small_sphere_in_water_um2_per_um3": {"400 to 700 nm": 9.4, "700 to 1350 nm": 5.9}, "mean_interband_ε2_from_800_to_2500_nm": 17}, "ground_state": {"method": "r²SCAN", "program": "dft", "energy_above_hull_meV_per_atom": 61, "magnetic_order": "none"}, "notes_on_the_results": {"notes": ["The free electrons' plasma energy is 5.90 eV (6.9 across c and 3.1 along c). The plasmon is given for light polarised across c, where the crystal conducts best. That polarisation's ε₁ first rises through zero at 1.38 eV, but with an ε₂ of 14 that is too damped to count as a plasmon. That polarisation has no plasmon up to 24 eV.", "Up to 8 eV, the mean ε₂ of the transitions between bands has local peaks of 24 at 2.1 eV and 26 at 3.8 eV. For light polarised across c, the ε₂ of the transitions between bands is already over 1 at 0.3 eV, the lowest energy that is looked at, so no onset is given.", "At 633 nm, depending on the polarisation, it reflects 51% across c and 54% along c, a contrast of 3 points.", "Between 0.5 and 5 eV, a small sphere of it in water absorbs with its most prominent peak at 1.25 eV, where its cross-section for each volume is 7.7 μm² per μm³ and ε is −4.3 + 13i for the polarisation that absorbs most. By 5 eV that cross-section has risen further, to 40. The sphere's plasmon needs ε₁ near −3.5 and a small ε₂.", "From 0.83 eV to 1.13 eV the crystal is hyperbolic: ε₁ is negative for one polarisation and positive for another, and in both larger in size than ε₂. The loss matters least at 0.96 eV, where ε is −32 + 11i across c and 32 + 16i along c. Its lower end is set by the positive ε₁, and just beyond it ε is 19 + 20i along c. Its upper end is set by the positive ε₁, and just beyond it ε is 39 + 39i along c."]}, "run_times": {"this_property": ["r²SCAN single point with independent-particle optics (4 atoms, 1,024 k-points, 60 bands, k·p interpolation between the k-points): 39 s on 4 vCPUs (AMD EPYC)."]}}